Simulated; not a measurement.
{"formula": "Tl4PbTe3", "space_group": "I4/mcm", "property": "band gap", "method": {"name": "HSE06, without phonons or spin–orbit coupling, but for the values that name the coupling", "program": "dft"}, "notes": ["The change that spin–orbit coupling makes to the gap is from HSE06 made self-consistent with it.", "The gap with the coupling is the one to compare with measurement.", "In our tests on 16 gaps under 4 eV, HSE06 with the coupling was 0.2 eV narrower than measured on average, and it can be 1 eV narrower in an ionic crystal.", "The remaining notes are on the crystal's structure and ground state.", "The ground state's two gaps alone don't show whether spin–orbit coupling has inverted the bands."], "caution": "Some of these results are doubtful; see the notes after them.", "structure": {"cell": {"a": 8.87, "c": 13.137}, "sites": [["Tl", "16l", 0.146, 0.646, 0.1605], ["Pb", "4c", 0, 0, 0], ["Te", "4a", 0, 0, 0.25], ["Te", "8h", 0.3356, 0.8356, 0]], "relaxed_in": "r²SCAN+rVV10", "starting_structure": "a measured one from the Crystallography Open Database"}, "values": {"band_gap_eV": 0.37, "gap_type": "direct", "valence_top_at": "Γ", "conduction_bottom_at": "Γ", "least_direct_gap_eV": 0.37, "band_gap_with_spin_orbit_eV": 0.08, "least_direct_gap_with_spin_orbit_eV": 0.08}, "measured": ["Measured: band gap 0.19 eV (tetragonal, single crystal, ellipsometry / UV-vis diffuse reflectance)."], "ground_state": {"method": "r²SCAN+rVV10", "program": "dft", "energy_above_hull_meV_per_atom": 0, "band_gap_eV": 0.36, "band_gap_with_spin_orbit_eV": 0.07, "magnetic_order": "none"}, "notes_on_the_results": {"notes": ["In so narrow a gap the coupling may have inverted the bands, which this calculation doesn't check."], "on_the_method": {"known_error": "In our tests on 27 semiconductors to which it gave under 1 eV, HSE06 missed the measured gap by 0.2 eV on average."}}, "run_times": {"this_property": ["HSE06 single point with band energies, 2 runs (16 atoms): 23 s (2×2×2 k-mesh, bands at 2 k-points) and 52 s (3×3×3 k-mesh, bands at 3 k-points) on 16 vCPUs (AMD EPYC).", "HSE06+SOC single point with band energies, 4 runs (16 atoms, 3×3×3 k-mesh): from 8.5 min (bands at 2 k-points) to 17 min (bands at 9 k-points) on 16 vCPUs (AMD EPYC), summing to 55 min.", "Together these used 15 vCPU-hours."]}}